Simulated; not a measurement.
{"title": "Ga(CH₃)₃(g) → Ga(CH₃)₂* + CH₃*, at two bonded surface atoms (bare In and bare P) on InP(110)", "sort": "dissociative adsorption", "process": "epitaxy on InP from the vapour, or its doping, pretreatment or contamination", "equation": "Ga(CH₃)₃(g) → Ga(CH₃)₂* + CH₃*", "surface": "InP(110): unreconstructed, and the face of cleavage rather than the usual one of growth. It is clean. The site is two bonded surface atoms (In and P), which are bare. In the equation, * marks a group on the surface.", "molecules": ["trimethylgallium"], "series": [{"series": "dissociative adsorption, as the face changes (reaction: Ga(CH₃)₃(g) → Ga(CH₃)₂* + CH₃*; crystal: InP; cover of the other sites: none)", "what_changes": "the face", "here": "(110), at two bonded surface atoms (bare In and bare P)"}, {"series": "dissociative adsorption, as the reaction changes (crystal: InP; face: (110); cover of the other sites: none; at two bonded surface atoms (bare In and bare P))", "what_changes": "the reaction", "here": "Ga(CH₃)₃(g) → Ga(CH₃)₂* + CH₃*"}, {"series": "dissociative adsorption, as the crystal changes (reaction: Ga(CH₃)₃(g) → Ga(CH₃)₂* + CH₃*; face: (110); cover of the other sites: none; site: two bonded surface atoms)", "what_changes": "the crystal", "here": "InP, at two bonded surface atoms (bare In and bare P)"}, {"series": "dissociative adsorption, as the site changes (reaction: Ga(CH₃)₃(g) → Ga(CH₃)₂* + CH₃*; crystal: InP; face: (110); cover of the other sites: none)", "what_changes": "the site", "here": "at two bonded surface atoms (bare In and bare P)"}], "method": {"slab": "The slab has 5 atomic layers, and was built at the bulk's r²SCAN+rVV10 lattice constants. Its lowest layer is held, as is the underside's ending of H. The top's reconstruction and cover were chosen, and weren't tested against others. For this record DFT relaxed all but the 24 held atoms of the slab's 72 (In₃₀P₃₀H₁₂), in a periodic cell of 12.49 by 11.77 Å at 90° (1.47 nm²) that is 27.5 Å high. Any DFT that went into making the slab beforehand, as for its lattice constants, was done in our DFT code, another plane-wave PAW code.", "dft": "Plane-wave PAW DFT in VASP 6.6.1, with a cutoff of 500 eV, a 2×2 mesh of k-points shifted from Γ by 0.5 and 0.5 of a step, Gaussian smearing of 0.02 eV and a dipole correction. Each gas is one molecule in a box, at the same cutoff. The PAW datasets are VASP's C_GW_new, Ga_d, H_GW, In_d and P_h, whose projectors are applied in real space on slabs. Structures were converged on r²SCAN+rVV10's own forces, to 0.03 eV/Å unless a doubt says otherwise, by our optimiser, in which a learned potential only chooses the next point. Each energy is then a single point from a fresh start, with its total moment held at a whole number. Where a closed shell on a slab had orbitals that polarise easily, or a narrow gap, a start with opposed moments was tried too, and a triplet if that won, if the gap was narrow or, in r²SCAN+rVV10, if one atom had filled and empty levels close together. A molecule with a small gap was tried at other total moments. Other methods began from r²SCAN+rVV10's moments, and on a slab kept an open shell's total. The lowest state is given, and that search can miss a lower one. The values in HSE06-D3(BJ), rev-vdW-DF2 and RPBE are such single points on r²SCAN+rVV10's structures, and not those methods' own minima or saddles. RPBE has no dispersion term, so can put a state that dispersion binds, as it does a large adsorbed molecule, far too high. Short launches in RPBE start each run, seed its spins, and print the charges of r²SCAN+rVV10's orbitals, which they then hold still. Their energies and forces, of which VASP can warn, aren't used.", "search": "Paths were searched with the potential PET-MAD (PET-MAD-S 1.6, learned from r²SCAN without spin), with D3(BJ) added. From 2 choices of reacting atoms it relaxed 101 poses with the bonds half made, tried to climb from 16 of them to saddles, and drove the bonds from 10 other starts, and found 15 paths, repeats included. The choices were of these sorts: Ga(CH₃)₂ goes to the In atom and CH₃ to the P atom; Ga(CH₃)₂ goes to the P atom and CH₃ to the In atom. One of the lowest paths was then tried in DFT. Each saddle has a negative curvature in DFT, and was followed down on both sides. A lower path, or another reaction altogether, may exist. Any barrier between the gas and the path's start wasn't searched for in DFT.", "zero_point_terms": "They are harmonic, from the vibrations of 19 atoms at and around the reacting bonds, with all the others held. Each is for r²SCAN+rVV10's own states, and needn't suit a method whose value is between others. DFT's are from central differences of 0.03 Å, which soften the turning of an X–H, so that a free H₂'s or HF's reads up to about 200i cm⁻¹. "}, "known_errors": ["This sort of step missed our check against measurements. Against 3 measured activation energies of hydrides' and HCl's sticking on Si(001) and Ge(001), with zero-point terms added and the lowest of our mechanisms for each, r²SCAN+rVV10 was off by 0.33 eV on average (98% of their mean size), and too low in each. On the same structures the error was 0.26 eV (77%) in HSE06-D3(BJ), 0.21 eV (62%) in rev-vdW-DF2, 0.19 eV (57%) in RPBE. An apparent activation energy of sticking is only a rough measure of the saddle's energy from the gas. These checks, and any counts of repeated searches, are from calculations in our DFT code, another code. On our DFT code's structures for 81 cases, VASP's barriers and energies differed from that code's by a mean 0.016 eV in r²SCAN+rVV10 (1.4% of their mean size), by 0.009 eV or less in HSE06-D3(BJ) and RPBE (under 1%), and by 0.031 eV in rev-vdW-DF2 (3%). In the 38 quickest of 64 cases that were repeated whole, r²SCAN+rVV10's values differed by a median 0.013 eV (1%). But three of those searches ended with another path or site, and had values up to fourfold, or 1.5 eV, apart.", "In 94 random steps of this kind, a second search with two to four times the tries found a path more than 0.1 eV lower, or one with no barrier, in 6, where barriers averaged 1.0 eV. Six slower ones hadn't ended, and neither search can find a mechanism that wasn't among its routes.", "In our DFT code, a finer k-mesh moved barriers and reaction energies by under 0.01 eV on average (under 1%), and by 0.17 eV at most.", "Energies are electronic ones, extrapolated to no smearing, with no zero-point, thermal or entropy terms and no spin–orbit coupling. They hold for this slab and coverage, and the slab's size wasn't varied for this case."], "reacting_bonds": {"site_and_mechanism": "Ga(CH₃)₂ goes to the P atom and CH₃ to the In atom", "bonds_to_form": ["Ga73–P4", "C74–In8"], "bonds_to_break": ["Ga73–C74"]}, "outcome": "One saddle was found on the path.", "values": [{"quantity": "barrier", "definition": "The energy of the saddle less that of the adsorbed complex. The path itself starts 0.35 eV above the latter, and no barrier between those two was calculated.", "eV": {"r²SCAN+rVV10": 0.37, "HSE06-D3(BJ)": 0.38, "rev-vdW-DF2": 0.38, "RPBE": 0.27}, "agreement": "The slab's 3 methods with dispersion span 0.01 eV, or 3% of r²SCAN+rVV10's value.", "zero_point_term_to_add_eV": {"r²SCAN+rVV10": 0.01}}, {"quantity": "saddle's energy from the gas", "definition": "The energy of the saddle less that of the reactants apart. It's negative where the saddle lies below the gas's level.", "eV": {"r²SCAN+rVV10": -0.88, "HSE06-D3(BJ)": -0.97, "rev-vdW-DF2": -0.65, "RPBE": 0.28}, "agreement": "The slab's 3 methods with dispersion agree on the sign, and span 0.32 eV, or 36% of r²SCAN+rVV10's value. RPBE, without dispersion, has the opposite sign to r²SCAN+rVV10.", "zero_point_term_to_add_eV": {"r²SCAN+rVV10": 0.05}}, {"quantity": "reverse barrier", "definition": "The energy of the saddle less that of the path's end.", "eV": {"r²SCAN+rVV10": 0.39, "HSE06-D3(BJ)": 0.48, "rev-vdW-DF2": 0.45, "RPBE": 0.54}, "agreement": "The slab's 3 methods with dispersion span 0.09 eV, or 23% of r²SCAN+rVV10's value.", "zero_point_term_to_add_eV": {"r²SCAN+rVV10": 0.01}}, {"quantity": "adsorption energy", "definition": "The energy of the adsorbed complex less that of the reactants apart. It's negative where the gas binds, before it reacts. Only places near the reacting sites were searched.", "eV": {"r²SCAN+rVV10": -1.25, "HSE06-D3(BJ)": -1.35, "rev-vdW-DF2": -1.03, "RPBE": 0.0}, "agreement": "The slab's 3 methods with dispersion agree on the sign, and span 0.32 eV, or 26% of r²SCAN+rVV10's value.", "zero_point_term_to_add_eV": {"r²SCAN+rVV10": 0.04}}, {"quantity": "reaction energy", "definition": "The energy of the path's end less that of the reactants apart. It's negative where the step releases energy. The product is the minimum in which this path ends, and may not be the lowest.", "eV": {"r²SCAN+rVV10": -1.26, "HSE06-D3(BJ)": -1.45, "rev-vdW-DF2": -1.11, "RPBE": -0.26}, "agreement": "The slab's 3 methods with dispersion agree on the sign, and span 0.34 eV, or 27% of r²SCAN+rVV10's value. RPBE, without dispersion, has the same sign as r²SCAN+rVV10.", "zero_point_term_to_add_eV": {"r²SCAN+rVV10": 0.04}}, {"quantity": "reaction energy to the lowest product found", "definition": "The same equation's energy, to the lowest product of a separate search over sites and conformers, which a learned potential proposed and DFT relaxed. No path to that product was calculated. This case's series take this value. Its route or site, before it relaxed: Ga(CH₃)₂ goes to the In atom and CH₃ to the P atom. In it P4 is bonded to C74, In7, In16 and In8; In8 is bonded to P20, P5, P4 and Ga73; Ga73 is bonded to C78, C82, P10 and In8; C74 is bonded to H77, H75, H76 and P4.", "eV": {"r²SCAN+rVV10": -1.4, "HSE06-D3(BJ)": -1.54, "rev-vdW-DF2": -1.33, "RPBE": -0.28}, "agreement": "The slab's 3 methods with dispersion agree on the sign, and span 0.21 eV, or 15% of r²SCAN+rVV10's value. RPBE, without dispersion, has the same sign as r²SCAN+rVV10."}], "rate_constants": {"about": "log₁₀ of rates in s⁻¹ over one saddle at one site, by harmonic transition-state theory. Each takes its method's energies, and r²SCAN+rVV10's quantum vibrations of the atoms that the zero-point terms cover, with those under 50 cm⁻¹ raised to that. The spread is that of the methods with dispersion. It isn't the whole error, since tunnelling, other paths, anharmonic motion and the other atoms' entropy are left out. None is given where a barrier is too low for the theory, or from a molecule that the method binds by under 3kT. They haven't been checked against measurements, and aren't rates of growth or etching.", "tables": [{"of": "From the gas over the saddle. It's for a free site and an ideal gas at 1 Torr, and holds while adsorbed molecules mostly desorb again. None is given where they would mostly fill the site.", "rates": [{"celsius": 400, "log10_per_second": {"r²SCAN+rVV10": null, "HSE06-D3(BJ)": null, "rev-vdW-DF2": 4.3, "RPBE": -2.7}}, {"celsius": 550, "log10_per_second": {"r²SCAN+rVV10": null, "HSE06-D3(BJ)": null, "rev-vdW-DF2": 3.6, "RPBE": -2.1}}, {"celsius": 700, "log10_per_second": {"r²SCAN+rVV10": 4.2, "HSE06-D3(BJ)": null, "rev-vdW-DF2": 3.1, "RPBE": -1.7}}]}, {"of": "From the adsorbed complex over the saddle. The molecule can desorb instead, so this doesn't rank gases by how readily they react.", "rates": [{"celsius": 400, "log10_per_second": {"r²SCAN+rVV10": 9.5, "HSE06-D3(BJ)": 9.4, "rev-vdW-DF2": 9.4, "RPBE": null}, "spread_in_decades": 0.1}, {"celsius": 550, "log10_per_second": {"r²SCAN+rVV10": 10.0, "HSE06-D3(BJ)": 10.0, "rev-vdW-DF2": 9.9, "RPBE": null}, "spread_in_decades": 0.1}, {"celsius": 700, "log10_per_second": {"r²SCAN+rVV10": 10.3, "HSE06-D3(BJ)": 10.3, "rev-vdW-DF2": 10.3, "RPBE": null}, "spread_in_decades": 0.0}]}, {"of": "Backwards from the path's end over the saddle.", "rates": [{"celsius": 400, "log10_per_second": {"r²SCAN+rVV10": 8.2, "HSE06-D3(BJ)": 7.5, "rev-vdW-DF2": 7.7, "RPBE": 7.1}, "spread_in_decades": 0.7}, {"celsius": 550, "log10_per_second": {"r²SCAN+rVV10": 8.7, "HSE06-D3(BJ)": 8.2, "rev-vdW-DF2": 8.3, "RPBE": 7.8}, "spread_in_decades": 0.5}, {"celsius": 700, "log10_per_second": {"r²SCAN+rVV10": 9.1, "HSE06-D3(BJ)": 8.6, "rev-vdW-DF2": 8.7, "RPBE": 8.3}, "spread_in_decades": 0.5}]}]}, "notes": ["HSE06-D3(BJ)'s exact exchange is on VASP's coarser grid (PRECFOCK = Fast). "], "states": {"about": "All of these are r²SCAN+rVV10's, unless a key names another method. An atom's number is its place in the cell, and a bonded neighbour is any atom within about 1.3 times the sum of the covalent radii, which at a saddle can be a mere contact. Energies count from the surface before the step, with any arriving gas far away. An imaginary wavenumber is from DFT's curvature along a direction that the optimiser's model gave, so its size is roughly a lower limit. A slab's gap and edges are those of the whole thin slab at its k-points, surface states and underside included, so they aren't the material's own. Those points omit Γ, so they can overstate even the slab's gap, and serve only to compare states. Where a molecule has no bound empty level, its LUMO is a state of its box. The dipole is the whole cell's, and is positive where its positive end is on top. Bader's charges are from VASP's smooth valence density, in basins that critic2 found, and in tests lay up to 0.23 e from those of our DFT code (about 6% of Si's, and 10% of H's). ", "in_order": [{"state": "the surface before the step", "is": "a minimum", "bonded_neighbours_Å": {"P4": "In7 2.51, In8 2.51, In16 2.56", "In8": "P5 2.51, P4 2.51, P20 2.52"}, "bader_charges_e": {"P4": -0.79, "In8": 0.84}, "gap_eV": {"r²SCAN+rVV10": 1.96, "HSE06-D3(BJ)": 2.37}, "band_edges_from_the_vacuum_eV": {"r²SCAN+rVV10": {"highest_filled": -5.61, "lowest_empty": -3.66}, "HSE06-D3(BJ)": {"highest_filled": -5.83, "lowest_empty": -3.46}}, "dipole_e_Å": -0.01}, {"state": "the arriving gas", "is": "a molecule of GaC₃H₉", "lengths_Å": {"Ga73–C74": 1.96}, "bonded_neighbours_Å": {"Ga73": "C82 1.96, C78 1.96, C74 1.96", "C74": "H77 1.09, H76 1.09, H75 1.10, Ga73 1.96"}, "bader_charges_e": {"Ga73": 1.26, "C74": -0.36}, "homo_lumo_gap_eV": {"r²SCAN+rVV10": 5.42, "HSE06-D3(BJ)": 6.16}}, {"state": "the adsorbed complex", "is": "a minimum off the path, the lowest that was found with the gas whole, which may lie at another site", "energy_eV": -1.25, "lengths_Å": {"Ga73–C74": 2.02, "Ga73–P4": 2.52, "H80–In1": 2.45}, "bonded_neighbours_Å": {"In1": "P10 2.52, P12 2.52, P13 2.54", "P4": "Ga73 2.52, In8 2.52, In7 2.52, In16 2.58", "Ga73": "C82 1.97, C74 2.02, C78 2.02, P4 2.52", "C74": "H77 1.09, H76 1.10, H75 1.10, Ga73 2.02", "H80": "C78 1.10"}, "bader_charges_e": {"In1": 0.91, "P4": -0.9, "Ga73": 1.22, "C74": -0.34, "H80": -0.03, "sum over the atoms from the gas": -0.12}, "gap_eV": {"r²SCAN+rVV10": 2.0, "HSE06-D3(BJ)": 2.43}, "dipole_e_Å": -0.02}, {"state": "the path's start", "is": "a minimum", "energy_eV": -0.9, "lengths_Å": {"Ga73–P4": 2.64, "C74–In8": 2.57, "Ga73–C74": 2.08}}, {"state": "the saddle", "is": "a saddle", "energy_eV": -0.88, "lengths_Å": {"Ga73–P4": 2.44, "C74–In8": 2.32, "Ga73–C74": 2.38}, "angles_deg": {"C74–Ga73–P4": 104, "Ga73–C74–In8": 78}, "bonded_neighbours_Å": {"P4": "Ga73 2.44, In7 2.51, In16 2.55, In8 2.59", "In8": "C74 2.32, P20 2.53, P5 2.54, P4 2.59, Ga73 2.95", "Ga73": "C78 1.95, C82 1.97, C74 2.38, P4 2.44, In8 2.95", "C74": "H77 1.09, H75 1.10, H76 1.10, In8 2.32, Ga73 2.38"}, "bader_charges_e": {"P4": -1.0, "In8": 0.97, "Ga73": 1.2, "C74": -0.51, "sum over the atoms from the gas": 0.02}, "gap_eV": {"r²SCAN+rVV10": 2.0, "HSE06-D3(BJ)": 2.42}, "dipole_e_Å": 0.24}, {"state": "the path's end", "is": "a minimum", "energy_eV": -1.26, "lengths_Å": {"Ga73–P4": 2.31, "C74–In8": 2.17, "Ga73–C74": 4.26}, "bonded_neighbours_Å": {"P4": "Ga73 2.31, In7 2.52, In16 2.56, In8 2.68", "In8": "C74 2.17, P5 2.55, P20 2.57, P4 2.68", "Ga73": "C82 1.95, C78 1.96, P4 2.31", "C74": "H77 1.09, H76 1.09, H75 1.09, In8 2.17"}, "bader_charges_e": {"P4": -0.96, "In8": 1.0, "Ga73": 1.12, "C74": -0.32, "sum over the atoms from the gas": 0.02}, "gap_eV": {"r²SCAN+rVV10": 1.96, "HSE06-D3(BJ)": 2.4}, "dipole_e_Å": 0.27}]}, "structures": {"about": "Positions in Å of the reacting groups and the atoms that hold them, with the vacuum along +z. The slab is periodic in its plane, so two bonded atoms may be printed a cell apart. The minima and saddles are r²SCAN+rVV10's.", "the path's start": "P4 2.05 4.14 15.89; P5 6.23 4.12 15.98; In7 -0.05 5.42 15.35; In8 4.18 5.50 15.47; In16 2.11 2.82 13.70; P20 4.16 7.27 13.67; Ga73 2.57 5.61 18.01; C74 4.09 6.97 17.58; H75 3.86 7.44 18.55; H76 5.15 6.71 17.64; H77 3.95 7.79 16.86; C78 3.18 4.28 19.31; H79 3.45 4.76 20.25; H80 2.39 3.54 19.51; H81 4.06 3.75 18.93; C82 0.86 6.61 18.04; H83 0.76 7.27 17.17; H84 0.00 5.95 18.13; H85 0.83 7.28 18.91", "the saddle": "P4 2.06 4.25 15.76; P5 6.22 4.14 15.98; In7 -0.08 5.46 15.29; In8 4.23 5.67 15.62; In16 2.12 2.77 13.69; P20 4.17 7.28 13.67; Ga73 2.52 5.18 17.98; C74 4.07 6.93 17.56; H75 4.21 6.65 18.61; H76 5.05 7.35 17.29; H77 3.35 7.75 17.49; C78 3.49 3.94 19.13; H79 3.76 4.42 20.08; H80 2.86 3.07 19.34; H81 4.41 3.59 18.64; C82 1.00 6.37 18.32; H83 0.88 7.11 17.51; H84 0.07 5.79 18.41; H85 1.13 6.94 19.25", "the path's end": "P4 2.12 4.41 15.65; P5 6.22 4.14 16.00; In7 -0.14 5.47 15.30; In8 4.35 5.87 15.87; In16 2.11 2.82 13.64; P20 4.18 7.23 13.71; Ga73 2.10 3.18 17.60; C74 4.04 6.97 17.72; H75 4.03 6.26 18.56; H76 4.85 7.69 17.87; H77 3.09 7.50 17.68; C78 3.41 1.72 17.72; H79 3.86 1.66 18.72; H80 2.88 0.77 17.55; H81 4.20 1.86 16.98; C82 0.86 3.71 19.01; H83 0.82 4.80 19.08; H84 -0.14 3.36 18.76; H85 1.14 3.30 19.98"}, "run_times": ["relaxations with the learned potential PET-MAD and D3(BJ) (72 atoms): 23 s on 8 vCPUs (AMD EPYC).", "search for the step's paths with the learned potential PET-MAD and D3(BJ) (85 atoms): 1,947 s on 16 vCPUs (AMD EPYC).", "r²SCAN+rVV10 relaxation in VASP, with the learned potential PET-MAD choosing the steps, 7 runs (72 to 85 atoms): 940 to 3,055 s each on 32 vCPUs (AMD EPYC).", "r²SCAN+rVV10 single point in VASP, after a rough start in RPBE, 10 runs (72 to 85 atoms): 616 to 1,183 s each on 32 vCPUs (AMD EPYC, Intel Xeon).", "r²SCAN+rVV10 relaxation of a molecule in VASP, with the learned potential PET-MAD choosing the steps (13 atoms): 2,818 s on 8 vCPUs (AMD EPYC).", "r²SCAN+rVV10 single point of a molecule in VASP, after a rough start in RPBE (13 atoms): 246 s on 8 vCPUs (AMD EPYC).", "r²SCAN+rVV10 search for saddles and their ends in VASP, with the learned potential PET-MAD choosing the steps (85 atoms): 8,360 s on 32 vCPUs (AMD EPYC).", "rev-vdW-DF2 single point of a molecule in VASP, after a rough start in RPBE (13 atoms): 126 s on 8 vCPUs (AMD EPYC).", "RPBE single point of a molecule in VASP, after a rough start in RPBE (13 atoms): 67 s on 8 vCPUs (AMD EPYC).", "HSE06-D3(BJ) single point of a molecule in VASP, after a rough start in RPBE (13 atoms): 92 s on 8 vCPUs (AMD EPYC).", "rev-vdW-DF2 single point in VASP, after a rough start in RPBE, 5 runs (72 to 85 atoms): 377 to 571 s each on 32 vCPUs (AMD EPYC, Intel Xeon).", "RPBE single point in VASP, after a rough start in RPBE, 5 runs (72 to 85 atoms): 279 to 1,177 s each on 32 vCPUs (AMD EPYC, Intel Xeon).", "HSE06-D3(BJ) single point in VASP, after a rough start in RPBE, 5 runs (72 to 85 atoms): 1,872 to 15,207 s each on 32 vCPUs (AMD EPYC, Intel Xeon).", "r²SCAN+rVV10 force constants by finite differences in VASP, 4 runs (72 to 85 atoms): 7,917 to 31,661 s each on 32 vCPUs (AMD EPYC).", "r²SCAN+rVV10 force constants by finite differences in VASP (13 atoms): 5,140 s on 8 vCPUs (Intel Xeon).", "search for the lowest product with the learned potential PET-MAD and D3(BJ) (85 atoms): 211 s on 16 vCPUs (Intel Xeon)."]}